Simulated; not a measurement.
{"formula": "MnPd9Sb2", "space_group": "P4/mmm", "property": "magnetocrystalline anisotropy and orbital moments", "method": {"name": "r²SCAN with spin–orbit coupling, in the projected form, by second variation, summed by tetrahedra", "program": "dft", "known_error": "On 20 ferromagnetic metals in our tests, given their measured structures and orders, it had the measured easy direction for 16 and the anisotropy constant within a factor of two for 10, but another order can reverse its sign. r²SCAN has no unique form for spins that can tilt. On 60 random magnets with small cells, in the DFT code but with smearing, older PAW data and coarser k-meshes, the spin–orbit part in its multicollinear form, which we trust less, differed from the projected form's by a median of 21%, and had the other sign for 6. In the projected form, second variation came within 10% of self-consistent runs for 56 of the 58 of those that had both."}, "notes": ["These values belong to the calculated collinear order, which may well not be the real one, and another order would have others.", "The anisotropy is for 0 K, and includes the dipolar energy. We haven't tested the orbital moments against measurements.", "An element's sites are numbered as they come in the structure.", "The remaining notes are on the crystal's structure and ground state.", "r²SCAN can give a metal moments that are too large, or that the real one lacks, and can choose the wrong order."], "caution": "The crystal's structure or ground state is in some doubt; see the notes after the results.", "structure": {"cell": {"a": 3.984, "c": 11.929}, "sites": [["Mn", "1a", 0, 0, 0], ["Pd", "1c", 0.5, 0.5, 0], ["Pd", "2e", 0, 0.5, 0.5], ["Pd", "2h", 0.5, 0.5, 0.3346], ["Pd", "4i", 0, 0.5, 0.1623], ["Sb", "2g", 0, 0, 0.3234]], "relaxed_in": "r²SCAN", "starting_structure": "a calculated one from the Alexandria database"}, "values": {"anisotropy_constant_MJ_per_m3": -0.015, "anisotropy_energy_meV_per_magnetic_atom": -0.017, "easy_plane_at_right_angles_to": "c", "direction_is_clear_of_the_k_point_error": true, "orbital_moments_μB": {"spins along c": {"Mn": 0.014, "Pd1": 0.008, "Pd3": 0.001, "Pd4": 0.007}, "spins along a": {"Mn": 0.015, "Pd1": 0.006, "Pd3": 0.004, "Pd4": 0.004}}}, "ground_state": {"method": "r²SCAN", "program": "dft", "energy_above_hull_meV_per_atom": 17, "magnetic_order": "antiferromagnetic", "kind_of_order_is_decided_in_this_method": false}, "notes_on_the_results": {"notes": ["In the calculated order, spins are parallel out to 11.27 Å, and opposed in all of the Mn–Mn pairs at 11.93 Å and in none at 11.95 Å. The real crystal's pattern can be another.", "Spin–orbit coupling is added to the collinear state by second variation. In r²SCAN the spin moments within atomic spheres are Mn ±4.27, Pd1 ±0.12, Pd4 ±0.07 μB.", "The spins lie in the plane at right angles to c. Along c they cost 0.0174 meV per magnetic atom more, so K = −0.0147 MJ/m³, to within about 0.0018 from the k-points and how they are summed.", "In meV per magnetic atom, the energy along a less that along c is made of +0.099 from spin–orbit coupling in second variation with smearing, +0.004 from removing the smearing and −0.121 from the dipolar fields between the atoms (without a sample's shape). Half the change in each element's spin–orbit energy is Mn +0.037, Pd +0.027, Sb +0.014. That splits what two elements cause together equally between them, and would add up to the first part if second order were exact.", "Orbital moments are means over a site's atoms, projected on orthogonalised (Löwdin) atomic orbitals, in second variation, and positive where parallel to the atom's spin.", "The dipolar part is summed over the spin density of the run without spin–orbit coupling. It leaves out each atom's field on itself, taking an atom to be all the points that lie nearest to it.", "In its projected form, r²SCAN sees the spin density only along the direction that is being tested, so a tilt of the spins away from that direction has no exchange field.", "The finest k-mesh has 784 points. The directions' energies are summed on it by tetrahedra, which have no smearing but converge more slowly with the k-mesh. The density, the spin and orbital moments and the elements' shares have a Gaussian smearing of 0.1 eV. The PAW data and the cutoff, of 528 eV, are the defaults of the DFT code.", "The remaining notes are on the crystal's structure and ground state.", "The magnetic order is undecided, since the lowest states are too close to rank with confidence."]}, "run_times": {"this_property": ["r²SCAN single point (24 atoms, 98 k-points, spin-polarised): 72 s on 8 vCPUs (Intel Xeon).", "NumPy and SciPy, dipolar sum over the spin density: 20 s on 8 vCPUs (Intel Xeon).", "r²SCAN single point with force-theorem magnetic anisotropy, continued from the converged state, 2 runs (24 atoms, 98 k-points, spin-polarised): 4.1 min and 12 min (784-point k-mesh for the non-self-consistent bands) on 8 vCPUs (Intel Xeon).", "Together these used 2.3 vCPU-hours."]}}